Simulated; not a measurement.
{"formula": "TlGeCl3", "space_group": "P2_1/m", "property": "refractive index and optical absorption", "method": {"name": "r²SCAN+rVV10 by independent particles, moved to HSE06's gap, without excitons, local fields, phonons or spin–orbit coupling", "program": "dft", "known_error": "In our tests on 54 crystals with direct gaps over 1.2 eV, it missed the refractive index measured below the gap by 3% on average, while Abbe numbers were about a quarter too high, and absorption near the edge was often only half the measured."}, "notes": ["If p, d or f levels of Tl form a band edge, spin–orbit coupling mixes them, which can shrink the spread between polarisations.", "The onsets share the error of HSE06's gap. In our tests on 150 semiconductors to which it gave 1 to 4 eV, HSE06 missed the measured gap by 0.3 eV on average, and was up to about 1 eV too narrow in ionic ones.", "If this is a halide perovskite, its gap with the coupling is far too narrow: in our tests by 0.5 eV with germanium, and in static cubic cells by 1.1 to 2.1 with tin and 1.5 with lead.", "Coordinates of k are in the reciprocal axes of the conventional cell.", "The remaining notes are on the crystal's structure and ground state.", "Without spin–orbit coupling, the gap in r²SCAN+rVV10 of a halide of Tl or Pb is typically about 10% too narrow.", "With spin–orbit coupling a gap in r²SCAN+rVV10 is usually too narrow, so it needn't be nearer the real one than the gap without."], "caution": "Some of these results are doubtful; see the notes after them.", "structure": {"cell": {"a": 5.695, "b": 6.808, "c": 7.409, "beta": 103.89}, "sites": [["Tl", "2e", 0.1801, 0.25, 0.2843], ["Ge", "2e", 0.415, 0.25, 0.8833], ["Cl", "2e", 0.8155, 0.25, 0.8589], ["Cl", "4f", 0.2983, -0.0003, 0.6696]], "relaxed_in": "r²SCAN+rVV10", "starting_structure": "a calculated one from the Alexandria database"}, "values": {"refractive_index_at_long_wavelengths": 2.05, "electronic_permittivity": 4.21, "refractive_index_at_589_nm": 2.13, "refractive_index_at_589_nm_by_polarisation": {"along b": 2.1, "at 24° from c": 2.11, "at 11° from a": 2.17}, "birefringence_at_long_wavelengths": 0.052, "birefringence_at_589_nm": 0.07, "abbe_number": 19, "onset_of_direct_absorption_at_1_per_μm_eV": 4.0, "onset_above_band_gap_eV": 0.03, "onset_of_direct_absorption_at_10_per_μm_eV": 4.32, "direct_absorption_at_589_nm_per_μm": 0, "efficiency_of_an_ideal_solar_cell_0.5_μm_thick_by_direct_absorption_percent": 0.0}, "ground_state": {"method": "r²SCAN+rVV10", "program": "dft", "energy_above_hull_meV_per_atom": 0, "magnetic_order": "none"}, "notes_on_the_results": {"notes": ["Every transition is moved up by 0.50 eV, which makes the least direct gap 4.00 eV, as in HSE06. The band gap in HSE06 is 3.98 eV, and without phonons nothing is absorbed between the two.", "The transition across r²SCAN+rVV10's least direct gap, at a point near k = (0.46, 0.03, 0.14), is allowed: its Kane energy 2|p|²/m is 2.13 eV, as a mean over polarisations.", "Some polarisation reaches 1 per μm at 4.00 eV, and at 4.27 eV all of them do, a spread of 0.26 eV. The first polarisation lies at 36° from c and the last along b, 90° apart.", "Up to 11 eV, the mean ε₂, smoothed by 0.1 eV, has a peak of 7.3 at 7.5 eV.", "Spin–orbit coupling, which is left out, narrows the least direct gap by 0.10 eV, and may move the onsets by as much."]}, "run_times": {"this_property": ["HSE06 single point with band energies (10 atoms, 24 k-points, bands at 6 k-points): 9 s on 16 vCPUs (AMD EPYC).", "r²SCAN+rVV10 single point with independent-particle optics (10 atoms, 60 k-points, 98 bands, k·p interpolation between the k-points): 35 s on 4 vCPUs (AMD EPYC).", "r²SCAN+rVV10 single point with independent-particle optics (10 atoms, 60 k-points, 1 k-point for the optics, 25 empty bands): 21 s on 4 vCPUs (AMD EPYC).", "Together these used 6.1 vCPU-minutes."]}}